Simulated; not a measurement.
{"formula": "Be2Si2As3P", "space_group": "C2", "property": "large polarons", "method": {"name": "r²SCAN, by Fröhlich's model and Feynman's solution of it, from the band masses, the Born charges and the vibrations at Γ", "program": "dft", "known_error": "In our tests on six simple semiconductors and halides, the electrons' coupling lay within 20% of the value that follows from measurements in five (listed by Devreese, arXiv:cond-mat/0004497) and was half of it in CuCl (whose measured phonon we took from memory), and holes, edges of d or f bands and compounds of Pb, Bi or Po weren't tested."}, "notes": ["Spin–orbit coupling is left out. Where an edge is made of the levels of As, other than s levels, it can change that carrier's mass severalfold, and the other values change with the mass.", "Masses are in electron masses, at the polar phonons' energy from each band edge, and α is the Fröhlich coupling. The model leaves out short-range forces, which can trap a carrier whatever its α.", "Here k is in the reciprocal vectors of the cell that is given.", "The remaining notes are on the crystal's structure and ground state.", "The gap in r²SCAN is typically 20 to 30% too narrow, by our tests."], "caution": "Some of these results are doubtful; see the notes after them.", "values": {"electron_frohlich_coupling": 0.113, "electron_polaron_binding_meV": 6.5, "electron_polaron_mass_m_e": 0.45, "hole_frohlich_coupling": 0.121, "hole_polaron_binding_meV": 6.9, "hole_polaron_mass_m_e": 0.39, "mean_longitudinal_polar_phonon_meV": 57}, "structure": {"cell": {"a": 11.766, "b": 5.283, "c": 5.275, "beta": 116.52}, "sites": [["Be", "4c", 0.1219, 0, 0.8638], ["Si", "4c", 0.1232, 0.5138, 0.379], ["As", "2a", 0, 0.2419, 0], ["As", "4c", 0.25, 0.2577, 0.7682], ["P", "2b", 0, 0.7697, 0.5]], "relaxed_in": "r²SCAN", "starting_structure": "a calculated one from the Open Quantum Materials Database"}, "ground_state": {"method": "r²SCAN", "program": "dft", "energy_above_hull_meV_per_atom": 4, "magnetic_order": "none"}, "notes_on_the_results": {"notes": ["ε∞ is 9.41 and ε₀ is 10.4, and 1/ε∞ − 1/ε₀, as a mean over directions, is 0.0105. The longitudinal polar modes that screen most lie between 32 and 71 meV.", "Electrons, at the zone-boundary point k = (1, 0, 0): the conductivity mass is 0.44, and α uses ⟨√m⟩² = 0.49. Summed over the polar modes, α is 0.11, and with a mean phonon of 57 meV the length √(ħ/2mω) is 11.7 Å. The polaron is bound by 6.5 meV, and its mass is 0.45. With the band's anisotropy, the coupling adds to the polaron's mass, to first order, as α = 0.14 would in a round band. By direction and band, the masses run from about 0.22 to 1.5 or more, so one mass stands for them only roughly. Another valley at Γ, 0.08 eV further from the gap, is left out.", "Holes, at Γ: the conductivity mass is 0.38, and α uses ⟨√m⟩² = 0.54, over 3 bands. Summed over the polar modes, α is 0.12, and with a mean phonon of 57 meV the length √(ħ/2mω) is 11.2 Å. The polaron is bound by 6.9 meV, and its mass is 0.39. By direction and band, the masses run from about 0.11 to 3.1 or more, so one mass stands for them only roughly.", "Each band within 0.12 eV of an edge is calculated out to 0.4 Å⁻¹ from it, and interpolated smoothly between the calculated directions. The conductivity mass is from the carriers' mean squared speed in those bands, by Boltzmann's weights. Their kT is set to two fifths of the phonons' energy, so that a parabolic band's current would be carried at that energy.", "For the coupling and the range of masses, a band is taken as a parabola in each direction, which understates α and the polaron's mass where it flattens further out. Where it doesn't reach the phonons' energy, the parabola is fitted where it comes nearest to that, and is rough. In the coupling, a split-off band counts by its Boltzmann factor at 300 K, or is left out if it's over 0.04 eV away and flat in some direction. A polaron's mass is the conductivity mass times the factor that Feynman's whole solution gives for the ellipsoid that best fits its band.", "With so narrow a calculated gap, ε∞ and a light band's mass can be far off, and the polarons' values with them."]}, "run_times": {"this_property": ["r²SCAN DFPT Γ-point phonons, permittivity and Born charges with their ground state (8 atoms, 147 k-points, 9×9×9 k-mesh for the density and further k-points of its own for the field's response): 96 s on 16 vCPUs (AMD EPYC).", "r²SCAN single point with band energies, 5 runs (8 atoms, 60 k-points): from 8 s (bands at 5 k-points) to 36 s (bands at 169 k-points) on 4 vCPUs, summing to 87 s.", "Together these used 31 vCPU-minutes."]}}